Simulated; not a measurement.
{"formula": "MnPd2Te3", "space_group": "C2/m", "property": "band gap", "method": {"name": "HSE06, without phonons or spin–orbit coupling", "program": "dft", "known_error": "In our tests HSE06 left no gap in two magnets that are measured to have one of about 1 eV or more."}, "notes": ["The calculation keeps the crystal's symmetry, so it could miss a gap that needs orbitals or charges to order, or atoms to pair.", "Spin–orbit coupling, which is left out, can open a gap in a partly filled 4d or 5d shell.", "The remaining notes are on the crystal's structure and ground state.", "r²SCAN can give a metal moments that are too large, or that the real one lacks, and can choose the wrong order."], "structure": {"cell": {"a": 20.056, "b": 4.084, "c": 7.142, "beta": 94.17}, "sites": [["Mn", "4i", 0.1473, 0, 0.0483], ["Pd", "4i", 0.2126, 0, 0.4114], ["Pd", "4i", 0.4564, 0, 0.8316], ["Te", "4i", 0.0812, 0, 0.3785], ["Te", "4i", 0.2498, 0, 0.7904], ["Te", "4i", 0.4099, 0, 0.1683]], "relaxed_in": "r²SCAN", "starting_structure": "a calculated one from the Alexandria database"}, "values": {"band_gap_eV": 0.0}, "ground_state": {"method": "r²SCAN", "program": "dft", "energy_above_hull_meV_per_atom": 130, "band_gap_eV": 0.0, "band_gap_with_spin_orbit_eV": 0.0, "magnetic_order": "antiferromagnetic"}, "run_times": {"this_property": ["HSE06 single point with band energies, 2 runs (24 atoms, 24 k-points, bands at 7 k-points, spin-polarised): 90 s to 1.9 min each on 32 vCPUs.", "PBEsol+U single point, 2 runs (24 atoms, 5 k-points, spin-polarised): 12 to 13 s each on 4 vCPUs (AMD EPYC).", "PBEsol+U search for the lowest filling of the orbitals (24 atoms, 5 k-points, spin-polarised, light settings): 44 s on 4 vCPUs (AMD EPYC).", "Together these used 1.9 vCPU-hours."]}}